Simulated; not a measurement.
{"material": "amorphous Nb₀.₈Ho₀.₂O₂.₃ on GaN", "family": "amorphous insulators on GaN and silicon carbide", "design": {"channel": "GaN", "host": "Nb", "guest": "Ho", "share": 0.2, "nitrogen": 0}, "what": "one periodic stack of amorphous Nb₀.₈Ho₀.₂O₂.₃ and GaN(0001), with two interfaces", "formula": "Ga120Ho6Nb24H18N120O78", "method": "Quenched from the melt with the learned potential PET-MAD, and partly relaxed in r²SCAN (our DFT code) with the channel's inner planes held. The barriers use this stack's line-up, HSE06 edges for the channel, and dielectric-dependent PBE0 edges for the vibrating glass. The channel is two mirrored halves, whose backs are capped with hydrogen and face each other across a gap.", "check_against_measurements": {"summary": "Barriers for holes were compared with 18 photoemission values from three groups, mostly of simple oxides on GaN. A change of insulator within one group's values was 0.63 eV off, against 1.03 eV for predicting no change, but among the metal oxides alone it was hardly better than predicting no change. Barriers for electrons failed the same check (1.6 eV off, no better than no change), and oxynitrides, the interface's own dipole and the other properties are unchecked.", "properties": {"barrier for holes": {"bar": "missed, with an error in a change of 0.63 eV, where 0.5 was allowed and predicting no change gives 1.03", "least_change_taken_as_resolved": "0.65 eV"}}, "failed": {"barrier for electrons": "an error in a change of 1.63 eV, against a bar of 0.50 and 1.60 for predicting no change"}}, "known_limit": "Against 12 measured cases on GaN and SiC, ten of this method's conduction edges were within about 0.8 eV, as often high as low. MgO's was about 3 eV too low, and that of an oxide of Al and Ti 1.5 eV too high. So a change in the barrier for electrons between insulators was no better than predicting none. Where our DFT code holds a lanthanide's 4f shell in the core, it uses pslibrary's PAW files with an added f projector. That projector was set by agreement with VASP, so a repeat in VASP isn't wholly independent.", "caveats": ["The learned potential treated Ho as Y. DFT has Ho with its 4f shell in the core, so the edges leave out any 4f levels.", "By our own rule, a cell is partly crystallised if its cations' strongest Bragg peak is over half a perfect crystal's. Glassy ones have 0.15 to 0.4 of it, and some lie between.", "The hybrid's gaps of these glasses can miss those of real films by about 2 eV either way. Silica's is 9.9 eV against a measured 8.9 (Afanas'ev and Stesmans, 2000), and MgO's barriers on GaN are 2.3 eV for holes and 0.1 for electrons, against a measured 1.2 and 2.8 (Supardan and colleagues, 2019)."], "quench_ps": 13.8, "partly_crystallised": false, "strongest_bragg_peak_of_the_cations": 0.253, "barriers_ev": {"electrons": 1.13, "holes": 1.027}, "r2scan_gap_at_one_k_point_ev": 2.223, "largest_force_left_ev_angstrom": 0.05, "structure_from_learned_potential": {"lattice_angstrom": [[9.567, 5.524, 0.0], [-9.567, 5.524, 0.0], [0.0, 0.0, 47.125]], "sites_fractional": [["Ga", 0.0008, 0.5026, 0.5942], ["Ga", 0.1667, 0.8346, 0.5957], ["Ga", 0.0029, 0.0049, 0.5967], ["Ga", 0.1684, 0.3358, 0.5948], ["Ga", 0.335, 0.669, 0.596], ["Ga", 0.3329, 0.166, 0.5943], ["Ga", 0.4998, 0.5012, 0.5948], ["Ga", 0.6691, 0.8319, 0.5965], ["Ga", 0.5043, 0.0038, 0.5938], ["Ga", 0.6693, 0.336, 0.594], ["Ga", 0.8301, 0.6647, 0.5954], ["Ga", 0.8314, 0.1656, 0.5962], ["N", 0.1688, 0.6691, 0.5817], ["N", 0.3343, 0.0, 0.5814], ["N", 0.167, 0.1687, 0.581], ["N", 0.3336, 0.5033, 0.5819], ["N", 0.5038, 0.8347, 0.5823], ["N", 0.5, 0.334, 0.582], ["N", 0.6665, 0.667, 0.5811], ["N", 0.8343, 0.9997, 0.5824], ["N", 0.6682, 0.1687, 0.5808], ["N", 0.8348, 0.5027, 0.5805], ["N", 0.9992, 0.8347, 0.5835], ["N", 0.9995, 0.3334, 0.5826], ["Ga", 0.1674, 0.6673, 0.5404], ["Ga", 0.3334, 0.9998, 0.5401], ["Ga", 0.1662, 0.1665, 0.5402], ["Ga", 0.3334, 0.5007, 0.5404], ["Ga", 0.5009, 0.8332, 0.5407], ["Ga", 0.5001, 0.3335, 0.5403], ["Ga", 0.6669, 0.6671, 0.5402], ["Ga", 0.8334, 0.9997, 0.5409], ["Ga", 0.6672, 0.1669, 0.5399], ["Ga", 0.8335, 0.5006, 0.5398], ["Ga", 0.9998, 0.8337, 0.5411], ["Ga", 0.9996, 0.3329, 0.5406], ["N", 0.0, 0.5, 0.5267], ["N", 0.1667, 0.8333, 0.5267], ["N", 0.0, 0.0, 0.5267], ["N", 0.1667, 0.3333, 0.5267], ["N", 0.3333, 0.6667, 0.5267], ["N", 0.3333, 0.1667, 0.5267], ["N", 0.5, 0.5, 0.5267], ["N", 0.6667, 0.8333, 0.5267], ["N", 0.5, 0.0, 0.5267], ["N", 0.6667, 0.3333, 0.5267], ["N", 0.8333, 0.6667, 0.5267], ["N", 0.8333, 0.1667, 0.5267], ["Ga", 0.0, 0.5, 0.4852], ["Ga", 0.1667, 0.8333, 0.4852], ["Ga", 0.0, 0.0, 0.4852], ["Ga", 0.1667, 0.3333, 0.4852], ["Ga", 0.3333, 0.6667, 0.4852], ["Ga", 0.3333, 0.1667, 0.4852], ["Ga", 0.5, 0.5, 0.4852], ["Ga", 0.6667, 0.8333, 0.4852], ["Ga", 0.5, 0.0, 0.4852], ["Ga", 0.6667, 0.3333, 0.4852], ["Ga", 0.8333, 0.6667, 0.4852], ["Ga", 0.8333, 0.1667, 0.4852], ["N", 0.1667, 0.6667, 0.4716], ["N", 0.3333, 1.0, 0.4716], ["N", 0.1667, 0.1667, 0.4716], ["N", 0.3333, 0.5, 0.4716], ["N", 0.5, 0.8333, 0.4716], ["N", 0.5, 0.3333, 0.4716], ["N", 0.6667, 0.6667, 0.4716], ["N", 0.8333, 1.0, 0.4716], ["N", 0.6667, 0.1667, 0.4716], ["N", 0.8333, 0.5, 0.4716], ["N", 0.0, 0.8333, 0.4716], ["N", 1.0, 0.3333, 0.4716], ["Ga", 0.1667, 0.6667, 0.4301], ["Ga", 0.3333, 1.0, 0.4301], ["Ga", 0.1667, 0.1667, 0.4301], ["Ga", 0.3333, 0.5, 0.4301], ["Ga", 0.5, 0.8333, 0.4301], ["Ga", 0.5, 0.3333, 0.4301], ["Ga", 0.6667, 0.6667, 0.4301], ["Ga", 0.8333, 1.0, 0.4301], ["Ga", 0.6667, 0.1667, 0.4301], ["Ga", 0.8333, 0.5, 0.4301], ["Ga", 0.0, 0.8333, 0.4301], ["Ga", 1.0, 0.3333, 0.4301], ["N", 0.0, 0.5, 0.4165], ["N", 0.1667, 0.8333, 0.4165], ["N", 0.0, 0.0, 0.4165], ["N", 0.1667, 0.3333, 0.4165], ["N", 0.3333, 0.6667, 0.4165], ["N", 0.3333, 0.1667, 0.4165], ["N", 0.5, 0.5, 0.4165], ["N", 0.6667, 0.8333, 0.4165], ["N", 0.5, 0.0, 0.4165], ["N", 0.6667, 0.3333, 0.4165], ["N", 0.8333, 0.6667, 0.4165], ["N", 0.8333, 0.1667, 0.4165], ["Ga", 0.0, 0.5, 0.3749], ["Ga", 0.1667, 0.8333, 0.3749], ["Ga", 0.0, 0.0, 0.3749], ["Ga", 0.1667, 0.3333, 0.3749], ["Ga", 0.3333, 0.6667, 0.3749], ["Ga", 0.3333, 0.1667, 0.3749], ["Ga", 0.5, 0.5, 0.3749], ["Ga", 0.6667, 0.8333, 0.3749], ["Ga", 0.5, 0.0, 0.3749], ["Ga", 0.6667, 0.3333, 0.3749], ["Ga", 0.8333, 0.6667, 0.3749], ["Ga", 0.8333, 0.1667, 0.3749], ["N", 0.1667, 0.6667, 0.3614], ["N", 0.3333, 1.0, 0.3614], ["N", 0.1667, 0.1667, 0.3614], ["N", 0.3333, 0.5, 0.3614], ["N", 0.5, 0.8333, 0.3614], ["N", 0.5, 0.3333, 0.3614], ["N", 0.6667, 0.6667, 0.3614], ["N", 0.8333, 1.0, 0.3614], ["N", 0.6667, 0.1667, 0.3614], ["N", 0.8333, 0.5, 0.3614], ["N", 0.0, 0.8333, 0.3614], ["N", 1.0, 0.3333, 0.3614], ["H", 0.3333, 1.0, 0.3397], ["H", 0.1667, 0.1667, 0.3397], ["H", 0.3333, 0.5, 0.3397], ["H", 0.5, 0.8333, 0.3397], ["H", 0.6667, 0.6667, 0.3397], ["H", 0.6667, 0.1667, 0.3397], ["H", 0.8333, 0.5, 0.3397], ["H", 0.0, 0.8333, 0.3397], ["H", 1.0, 0.3333, 0.3397], ["Ga", 0.9984, 0.5009, 0.9992], ["Ga", 0.1639, 0.8319, 0.9994], ["Ga", 0.9988, 0.0055, 0.9984], ["Ga", 0.1638, 0.3349, 0.0006], ["Ga", 0.33, 0.6689, 0.0011], ["Ga", 0.3321, 0.1661, 0.0021], ["Ga", 0.4957, 0.4998, 0.0015], ["Ga", 0.6638, 0.8363, 0.9999], ["Ga", 0.4958, 0.9979, 0.0006], ["Ga", 0.6615, 0.3333, 0.0009], ["Ga", 0.8285, 0.6668, 0.0009], ["Ga", 0.8284, 0.1681, 0.0018], ["N", 0.1617, 0.6664, 0.0142], ["N", 0.3292, 0.9958, 0.0142], ["N", 0.1648, 0.1679, 0.0135], ["N", 0.3293, 0.5014, 0.0135], ["N", 0.4971, 0.8336, 0.0141], ["N", 0.4971, 0.3338, 0.015], ["N", 0.663, 0.6699, 0.0139], ["N", 0.8329, 0.0019, 0.0135], ["N", 0.6615, 0.1667, 0.014], ["N", 0.8311, 0.4993, 0.0131], ["N", 0.9972, 0.8367, 0.012], ["N", 0.9965, 0.3351, 0.014], ["Ga", 0.1658, 0.6667, 0.0551], ["Ga", 0.3328, 0.9987, 0.0553], ["Ga", 0.1661, 0.1665, 0.055], ["Ga", 0.3327, 0.5002, 0.0552], ["Ga", 0.4999, 0.8335, 0.0553], ["Ga", 0.4999, 0.3333, 0.0558], ["Ga", 0.6663, 0.6675, 0.0552], ["Ga", 0.8337, 0.9999, 0.055], ["Ga", 0.6659, 0.1666, 0.0554], ["Ga", 0.8336, 0.4997, 0.0549], ["Ga", 0.0002, 0.8344, 0.0544], ["Ga", 0.9998, 0.3342, 0.0552], ["N", 0.0, 0.5, 0.0687], ["N", 0.1667, 0.8333, 0.0687], ["N", 0.0, 0.0, 0.0687], ["N", 0.1667, 0.3333, 0.0687], ["N", 0.3333, 0.6667, 0.0687], ["N", 0.3333, 0.1667, 0.0687], ["N", 0.5, 0.5, 0.0687], ["N", 0.6667, 0.8333, 0.0687], ["N", 0.5, 0.0, 0.0687], ["N", 0.6667, 0.3333, 0.0687], ["N", 0.8333, 0.6667, 0.0687], ["N", 0.8333, 0.1667, 0.0687], ["Ga", 0.0, 0.5, 0.1102], ["Ga", 0.1667, 0.8333, 0.1102], ["Ga", 0.0, 0.0, 0.1102], ["Ga", 0.1667, 0.3333, 0.1102], ["Ga", 0.3333, 0.6667, 0.1102], ["Ga", 0.3333, 0.1667, 0.1102], ["Ga", 0.5, 0.5, 0.1102], ["Ga", 0.6667, 0.8333, 0.1102], ["Ga", 0.5, 0.0, 0.1102], ["Ga", 0.6667, 0.3333, 0.1102], ["Ga", 0.8333, 0.6667, 0.1102], ["Ga", 0.8333, 0.1667, 0.1102], ["N", 0.1667, 0.6667, 0.1238], ["N", 0.3333, 1.0, 0.1238], ["N", 0.1667, 0.1667, 0.1238], ["N", 0.3333, 0.5, 0.1238], ["N", 0.5, 0.8333, 0.1238], ["N", 0.5, 0.3333, 0.1238], ["N", 0.6667, 0.6667, 0.1238], ["N", 0.8333, 1.0, 0.1238], ["N", 0.6667, 0.1667, 0.1238], ["N", 0.8333, 0.5, 0.1238], ["N", 0.0, 0.8333, 0.1238], ["N", 1.0, 0.3333, 0.1238], ["Ga", 0.1667, 0.6667, 0.1653], ["Ga", 0.3333, 1.0, 0.1653], ["Ga", 0.1667, 0.1667, 0.1653], ["Ga", 0.3333, 0.5, 0.1653], ["Ga", 0.5, 0.8333, 0.1653], ["Ga", 0.5, 0.3333, 0.1653], ["Ga", 0.6667, 0.6667, 0.1653], ["Ga", 0.8333, 1.0, 0.1653], ["Ga", 0.6667, 0.1667, 0.1653], ["Ga", 0.8333, 0.5, 0.1653], ["Ga", 0.0, 0.8333, 0.1653], ["Ga", 1.0, 0.3333, 0.1653], ["N", 0.0, 0.5, 0.1789], ["N", 0.1667, 0.8333, 0.1789], ["N", 0.0, 0.0, 0.1789], ["N", 0.1667, 0.3333, 0.1789], ["N", 0.3333, 0.6667, 0.1789], ["N", 0.3333, 0.1667, 0.1789], ["N", 0.5, 0.5, 0.1789], ["N", 0.6667, 0.8333, 0.1789], ["N", 0.5, 0.0, 0.1789], ["N", 0.6667, 0.3333, 0.1789], ["N", 0.8333, 0.6667, 0.1789], ["N", 0.8333, 0.1667, 0.1789], ["Ga", 0.0, 0.5, 0.2205], ["Ga", 0.1667, 0.8333, 0.2205], ["Ga", 0.0, 0.0, 0.2205], ["Ga", 0.1667, 0.3333, 0.2205], ["Ga", 0.3333, 0.6667, 0.2205], ["Ga", 0.3333, 0.1667, 0.2205], ["Ga", 0.5, 0.5, 0.2205], ["Ga", 0.6667, 0.8333, 0.2205], ["Ga", 0.5, 0.0, 0.2205], ["Ga", 0.6667, 0.3333, 0.2205], ["Ga", 0.8333, 0.6667, 0.2205], ["Ga", 0.8333, 0.1667, 0.2205], ["N", 0.1667, 0.6667, 0.234], ["N", 0.3333, 1.0, 0.234], ["N", 0.1667, 0.1667, 0.234], ["N", 0.3333, 0.5, 0.234], ["N", 0.5, 0.8333, 0.234], ["N", 0.5, 0.3333, 0.234], ["N", 0.6667, 0.6667, 0.234], ["N", 0.8333, 1.0, 0.234], ["N", 0.6667, 0.1667, 0.234], ["N", 0.8333, 0.5, 0.234], ["N", 0.0, 0.8333, 0.234], ["N", 1.0, 0.3333, 0.234], ["H", 0.3333, 1.0, 0.2557], ["H", 0.1667, 0.1667, 0.2557], ["H", 0.3333, 0.5, 0.2557], ["H", 0.5, 0.8333, 0.2557], ["H", 0.6667, 0.6667, 0.2557], ["H", 0.6667, 0.1667, 0.2557], ["H", 0.8333, 0.5, 0.2557], ["H", 0.0, 0.8333, 0.2557], ["H", 1.0, 0.3333, 0.2557], ["O", 0.0608, 0.7037, 0.7322], ["O", 0.6501, 0.7394, 0.8699], ["O", 0.3278, 0.0725, 0.914], ["Ho", 0.522, 0.0356, 0.72], ["Nb", 0.3428, 0.8524, 0.6514], ["Nb", 0.9385, 0.7655, 0.7104], ["O", 0.6036, 0.6065, 0.9139], ["O", 0.7631, 0.9442, 0.7956], ["Nb", 0.1211, 0.8292, 0.8658], ["Nb", 0.3497, 0.2062, 0.8823], ["Nb", 0.6378, 0.6418, 0.6594], ["O", 0.1648, 0.6721, 0.7879], ["O", 0.5107, 0.0164, 0.9608], ["O", 0.1445, 0.4921, 0.8263], ["O", 0.5044, 0.0094, 0.634], ["O", 0.2808, 0.8644, 0.8451], ["O", 0.0215, 0.5171, 0.9595], ["O", 0.5077, 0.5232, 0.6336], ["O", 0.7347, 0.5385, 0.8562], ["Nb", 0.5007, 0.3482, 0.7053], ["Nb", 0.9545, 0.4084, 0.8243], ["O", 0.4315, 0.8008, 0.8039], ["O", 0.691, 0.0195, 0.8566], ["Ho", 0.4149, 0.6017, 0.8917], ["Ho", 0.6096, 0.8266, 0.8313], ["Nb", 0.8537, 0.5085, 0.6563], ["O", 0.9921, 0.522, 0.6328], ["O", 0.3152, 0.6869, 0.9624], ["O", 0.8433, 0.4783, 0.8087], ["O", 0.8274, 0.1737, 0.9621], ["O", 0.6557, 0.8699, 0.9621], ["O", 0.3259, 0.3564, 0.8846], ["Nb", 0.8569, 0.1325, 0.8752], ["Nb", 0.8596, 0.651, 0.8231], ["Nb", 0.0632, 0.1226, 0.7274], ["O", 0.3048, 0.1552, 0.6329], ["O", 0.0174, 0.0394, 0.6358], ["O", 0.187, 0.3369, 0.6342], ["Nb", 0.1918, 0.1988, 0.6546], ["Ho", 0.1065, 0.9368, 0.9309], ["O", 0.6221, 0.1367, 0.9143], ["O", 0.342, 0.1402, 0.9642], ["O", 0.1525, 0.8158, 0.9598], ["O", 0.3439, 0.6998, 0.6351], ["O", 0.7973, 0.6285, 0.6343], ["O", 0.7098, 0.6936, 0.8129], ["O", 0.9974, 0.2705, 0.9072], ["O", 0.4888, 0.2381, 0.8584], ["O", 0.9013, 0.2532, 0.8014], ["Nb", 0.2737, 0.7075, 0.8244], ["O", 0.523, 0.3187, 0.9127], ["O", 0.8144, 0.7087, 0.7407], ["O", 0.8182, 0.7962, 0.6838], ["O", 0.6852, 0.1027, 0.7562], ["O", 0.9033, 0.979, 0.754], ["O", 0.7848, 0.5307, 0.9089], ["Nb", 0.8371, 0.1142, 0.7706], ["O", 0.8158, 0.3495, 0.6789], ["O", 0.5969, 0.6969, 0.7636], ["O", 0.8679, 0.3196, 0.8595], ["O", 0.9754, 0.1045, 0.8574], ["O", 0.9591, 0.6505, 0.682], ["O", 0.7956, 0.6366, 0.9626], ["O", 0.1338, 0.7739, 0.9027], ["Nb", 0.1697, 0.6528, 0.9385], ["O", 0.1875, 0.8468, 0.635], ["O", 0.0693, 0.9492, 0.7154], ["O", 0.5232, 0.1696, 0.6804], ["Nb", 0.9777, 0.1881, 0.9415], ["O", 0.0432, 0.1466, 0.6867], ["O", 0.008, 0.0337, 0.9576], ["O", 0.3512, 0.8618, 0.6894], ["O", 0.6871, 0.8142, 0.6358], ["O", 0.6948, 0.0626, 0.686], ["Nb", 0.4884, 0.1602, 0.9392], ["O", 0.1802, 0.0245, 0.8717], ["O", 0.2271, 0.2152, 0.7414], ["O", 0.7996, 0.1386, 0.6345], ["O", 0.9754, 0.2248, 0.7435], ["O", 0.4962, 0.8201, 0.9117], ["O", 0.3069, 0.6227, 0.7368], ["O", 0.4932, 0.482, 0.7269], ["Nb", 0.7703, 0.687, 0.8865], ["O", 0.1303, 0.3186, 0.962], ["O", 0.569, 0.854, 0.7247], ["O", 0.6344, 0.3284, 0.9611], ["Ho", 0.6928, 0.3476, 0.8804], ["O", 0.9384, 0.7697, 0.7914], ["O", 0.8031, 0.0243, 0.9132], ["Nb", 0.4925, 0.6698, 0.7284], ["Nb", 0.6248, 0.9613, 0.9319], ["O", 0.4992, 0.4856, 0.9631], ["O", 0.3845, 0.6744, 0.8512], ["Nb", 0.7854, 0.7945, 0.775], ["O", 0.3443, 0.9089, 0.7495], ["O", 0.5242, 0.6542, 0.6869], ["O", 0.932, 0.793, 0.8544], ["O", 0.657, 0.4889, 0.6803], ["O", 0.6948, 0.336, 0.6325], ["O", 0.5275, 0.2439, 0.7308], ["O", 0.9083, 0.8262, 0.908], ["Ho", 0.8328, 0.9958, 0.6639], ["Nb", 0.6492, 0.5056, 0.9409], ["O", 0.327, 0.274, 0.6845], ["Nb", 0.6744, 0.1844, 0.6608], ["Nb", 0.2177, 0.7277, 0.7503], ["O", 0.0382, 0.6511, 0.8415], ["O", 0.2159, 0.5748, 0.9098]]}, "structure_after_r2scan": {"lattice_angstrom": [[9.567, 5.524, 0.0], [-9.567, 5.524, 0.0], [0.0, 0.0, 47.125]], "sites_fractional": [["Ga", 0.0013, 0.5012, 0.5941], ["Ga", 0.1679, 0.8336, 0.5961], ["Ga", 0.004, 0.0043, 0.5967], ["Ga", 0.1692, 0.3347, 0.5949], ["Ga", 0.3359, 0.6685, 0.596], ["Ga", 0.3331, 0.1648, 0.5943], ["Ga", 0.5007, 0.5005, 0.5948], ["Ga", 0.6705, 0.8309, 0.5967], ["Ga", 0.5048, 0.0026, 0.5937], ["Ga", 0.67, 0.3343, 0.5942], ["Ga", 0.8307, 0.663, 0.5956], ["Ga", 0.8319, 0.1638, 0.5962], ["N", 0.1694, 0.6681, 0.5818], ["N", 0.3349, 0.999, 0.5814], ["N", 0.1678, 0.1681, 0.5809], ["N", 0.3344, 0.5025, 0.582], ["N", 0.5052, 0.834, 0.5823], ["N", 0.501, 0.3332, 0.5821], ["N", 0.6677, 0.666, 0.5812], ["N", 0.8352, 0.9985, 0.5824], ["N", 0.6691, 0.1675, 0.5808], ["N", 0.835, 0.5011, 0.5806], ["N", 0.0002, 0.8336, 0.5837], ["N", 0.0002, 0.332, 0.5827], ["Ga", 0.1674, 0.6673, 0.5405], ["Ga", 0.3334, 0.9997, 0.5402], ["Ga", 0.1663, 0.1666, 0.5401], ["Ga", 0.3334, 0.5006, 0.5405], ["Ga", 0.5012, 0.8331, 0.5407], ["Ga", 0.5002, 0.3335, 0.5405], ["Ga", 0.6671, 0.6671, 0.5403], ["Ga", 0.8335, 0.9995, 0.541], ["Ga", 0.6673, 0.1668, 0.54], ["Ga", 0.8335, 0.5005, 0.5399], ["Ga", 0.9999, 0.8336, 0.5412], ["Ga", 0.9997, 0.3327, 0.5407], ["N", 0.0, 0.5, 0.5267], ["N", 0.1667, 0.8333, 0.5267], ["N", 0.0, 0.0, 0.5267], ["N", 0.1667, 0.3333, 0.5267], ["N", 0.3333, 0.6667, 0.5267], ["N", 0.3333, 0.1667, 0.5267], ["N", 0.5, 0.5, 0.5267], ["N", 0.6667, 0.8333, 0.5267], ["N", 0.5, 0.0, 0.5267], ["N", 0.6667, 0.3333, 0.5267], ["N", 0.8333, 0.6667, 0.5267], ["N", 0.8333, 0.1667, 0.5267], ["Ga", 0.0, 0.5, 0.4852], ["Ga", 0.1667, 0.8333, 0.4852], ["Ga", 0.0, 0.0, 0.4852], ["Ga", 0.1667, 0.3333, 0.4852], ["Ga", 0.3333, 0.6667, 0.4852], ["Ga", 0.3333, 0.1667, 0.4852], ["Ga", 0.5, 0.5, 0.4852], ["Ga", 0.6667, 0.8333, 0.4852], ["Ga", 0.5, 0.0, 0.4852], ["Ga", 0.6667, 0.3333, 0.4852], ["Ga", 0.8333, 0.6667, 0.4852], ["Ga", 0.8333, 0.1667, 0.4852], ["N", 0.1667, 0.6667, 0.4716], ["N", 0.3333, 1.0, 0.4716], ["N", 0.1667, 0.1667, 0.4716], ["N", 0.3333, 0.5, 0.4716], ["N", 0.5, 0.8333, 0.4716], ["N", 0.5, 0.3333, 0.4716], ["N", 0.6667, 0.6667, 0.4716], ["N", 0.8333, 1.0, 0.4716], ["N", 0.6667, 0.1667, 0.4716], ["N", 0.8333, 0.5, 0.4716], ["N", 0.0, 0.8333, 0.4716], ["N", 1.0, 0.3333, 0.4716], ["Ga", 0.1667, 0.6667, 0.4301], ["Ga", 0.3333, 1.0, 0.4301], ["Ga", 0.1667, 0.1667, 0.4301], ["Ga", 0.3333, 0.5, 0.4301], ["Ga", 0.5, 0.8333, 0.4301], ["Ga", 0.5, 0.3333, 0.4301], ["Ga", 0.6667, 0.6667, 0.4301], ["Ga", 0.8333, 1.0, 0.4301], ["Ga", 0.6667, 0.1667, 0.4301], ["Ga", 0.8333, 0.5, 0.4301], ["Ga", 0.0, 0.8333, 0.4301], ["Ga", 1.0, 0.3333, 0.4301], ["N", 0.0, 0.5, 0.4165], ["N", 0.1667, 0.8333, 0.4165], ["N", 0.0, 0.0, 0.4165], ["N", 0.1667, 0.3333, 0.4165], ["N", 0.3333, 0.6667, 0.4165], ["N", 0.3333, 0.1667, 0.4165], ["N", 0.5, 0.5, 0.4165], ["N", 0.6667, 0.8333, 0.4165], ["N", 0.5, 0.0, 0.4165], ["N", 0.6667, 0.3333, 0.4165], ["N", 0.8333, 0.6667, 0.4165], ["N", 0.8333, 0.1667, 0.4165], ["Ga", 0.0, 0.5, 0.3749], ["Ga", 0.1667, 0.8333, 0.3749], ["Ga", 0.0, 0.0, 0.3749], ["Ga", 0.1667, 0.3333, 0.3749], ["Ga", 0.3333, 0.6667, 0.3749], ["Ga", 0.3333, 0.1667, 0.3749], ["Ga", 0.5, 0.5, 0.3749], ["Ga", 0.6667, 0.8333, 0.3749], ["Ga", 0.5, 0.0, 0.3749], ["Ga", 0.6667, 0.3333, 0.3749], ["Ga", 0.8333, 0.6667, 0.3749], ["Ga", 0.8333, 0.1667, 0.3749], ["N", 0.1667, 0.6667, 0.3614], ["N", 0.3333, 1.0, 0.3614], ["N", 0.1667, 0.1667, 0.3614], ["N", 0.3333, 0.5, 0.3614], ["N", 0.5, 0.8333, 0.3614], ["N", 0.5, 0.3333, 0.3614], ["N", 0.6667, 0.6667, 0.3614], ["N", 0.8333, 1.0, 0.3614], ["N", 0.6667, 0.1667, 0.3614], ["N", 0.8333, 0.5, 0.3614], ["N", 0.0, 0.8333, 0.3614], ["N", 1.0, 0.3333, 0.3614], ["H", 0.3333, 1.0, 0.3397], ["H", 0.1667, 0.1667, 0.3397], ["H", 0.3333, 0.5, 0.3397], ["H", 0.5, 0.8333, 0.3397], ["H", 0.6667, 0.6667, 0.3397], ["H", 0.6667, 0.1667, 0.3397], ["H", 0.8333, 0.5, 0.3397], ["H", 0.0, 0.8333, 0.3397], ["H", 1.0, 0.3333, 0.3397], ["Ga", 0.0008, 0.5007, 0.9986], ["Ga", 0.1657, 0.8304, 0.9992], ["Ga", 0.001, 0.0037, 0.9983], ["Ga", 0.1649, 0.3335, 0.0004], ["Ga", 0.3319, 0.6689, 0.0008], ["Ga", 0.334, 0.1651, 0.0017], ["Ga", 0.4975, 0.499, 0.001], ["Ga", 0.6655, 0.8358, 0.9998], ["Ga", 0.4976, 0.9971, 0.0005], ["Ga", 0.6635, 0.3327, 0.0008], ["Ga", 0.83, 0.6658, 0.0007], ["Ga", 0.8308, 0.1678, 0.001], ["N", 0.1635, 0.6654, 0.0141], ["N", 0.331, 0.9949, 0.0141], ["N", 0.1668, 0.1669, 0.0134], ["N", 0.331, 0.5006, 0.0132], ["N", 0.4991, 0.8334, 0.0141], ["N", 0.499, 0.3333, 0.0149], ["N", 0.6644, 0.6689, 0.0137], ["N", 0.8352, 0.0017, 0.0132], ["N", 0.6639, 0.1662, 0.0137], ["N", 0.8333, 0.4988, 0.013], ["N", 0.9989, 0.8354, 0.012], ["N", 0.9981, 0.3348, 0.0137], ["Ga", 0.1659, 0.6665, 0.055], ["Ga", 0.3329, 0.9986, 0.0552], ["Ga", 0.1663, 0.1665, 0.0549], ["Ga", 0.3329, 0.5001, 0.0549], ["Ga", 0.5, 0.8335, 0.0552], ["Ga", 0.5, 0.3334, 0.0556], ["Ga", 0.6663, 0.6673, 0.055], ["Ga", 0.834, 0.0, 0.0548], ["Ga", 0.6662, 0.1666, 0.0552], ["Ga", 0.834, 0.4997, 0.0548], ["Ga", 0.0004, 0.8343, 0.0543], ["Ga", 0.9998, 0.3342, 0.055], ["N", 0.0, 0.5, 0.0687], ["N", 0.1667, 0.8333, 0.0687], ["N", 0.0, 0.0, 0.0687], ["N", 0.1667, 0.3333, 0.0687], ["N", 0.3333, 0.6667, 0.0687], ["N", 0.3333, 0.1667, 0.0687], ["N", 0.5, 0.5, 0.0687], ["N", 0.6667, 0.8333, 0.0687], ["N", 0.5, 0.0, 0.0687], ["N", 0.6667, 0.3333, 0.0687], ["N", 0.8333, 0.6667, 0.0687], ["N", 0.8333, 0.1667, 0.0687], ["Ga", 0.0, 0.5, 0.1102], ["Ga", 0.1667, 0.8333, 0.1102], ["Ga", 0.0, 0.0, 0.1102], ["Ga", 0.1667, 0.3333, 0.1102], ["Ga", 0.3333, 0.6667, 0.1102], ["Ga", 0.3333, 0.1667, 0.1102], ["Ga", 0.5, 0.5, 0.1102], ["Ga", 0.6667, 0.8333, 0.1102], ["Ga", 0.5, 0.0, 0.1102], ["Ga", 0.6667, 0.3333, 0.1102], ["Ga", 0.8333, 0.6667, 0.1102], ["Ga", 0.8333, 0.1667, 0.1102], ["N", 0.1667, 0.6667, 0.1238], ["N", 0.3333, 1.0, 0.1238], ["N", 0.1667, 0.1667, 0.1238], ["N", 0.3333, 0.5, 0.1238], ["N", 0.5, 0.8333, 0.1238], ["N", 0.5, 0.3333, 0.1238], ["N", 0.6667, 0.6667, 0.1238], ["N", 0.8333, 1.0, 0.1238], ["N", 0.6667, 0.1667, 0.1238], ["N", 0.8333, 0.5, 0.1238], ["N", 0.0, 0.8333, 0.1238], ["N", 1.0, 0.3333, 0.1238], ["Ga", 0.1667, 0.6667, 0.1653], ["Ga", 0.3333, 1.0, 0.1653], ["Ga", 0.1667, 0.1667, 0.1653], ["Ga", 0.3333, 0.5, 0.1653], ["Ga", 0.5, 0.8333, 0.1653], ["Ga", 0.5, 0.3333, 0.1653], ["Ga", 0.6667, 0.6667, 0.1653], ["Ga", 0.8333, 1.0, 0.1653], ["Ga", 0.6667, 0.1667, 0.1653], ["Ga", 0.8333, 0.5, 0.1653], ["Ga", 0.0, 0.8333, 0.1653], ["Ga", 1.0, 0.3333, 0.1653], ["N", 0.0, 0.5, 0.1789], ["N", 0.1667, 0.8333, 0.1789], ["N", 0.0, 0.0, 0.1789], ["N", 0.1667, 0.3333, 0.1789], ["N", 0.3333, 0.6667, 0.1789], ["N", 0.3333, 0.1667, 0.1789], ["N", 0.5, 0.5, 0.1789], ["N", 0.6667, 0.8333, 0.1789], ["N", 0.5, 0.0, 0.1789], ["N", 0.6667, 0.3333, 0.1789], ["N", 0.8333, 0.6667, 0.1789], ["N", 0.8333, 0.1667, 0.1789], ["Ga", 0.0, 0.5, 0.2205], ["Ga", 0.1667, 0.8333, 0.2205], ["Ga", 0.0, 0.0, 0.2205], ["Ga", 0.1667, 0.3333, 0.2205], ["Ga", 0.3333, 0.6667, 0.2205], ["Ga", 0.3333, 0.1667, 0.2205], ["Ga", 0.5, 0.5, 0.2205], ["Ga", 0.6667, 0.8333, 0.2205], ["Ga", 0.5, 0.0, 0.2205], ["Ga", 0.6667, 0.3333, 0.2205], ["Ga", 0.8333, 0.6667, 0.2205], ["Ga", 0.8333, 0.1667, 0.2205], ["N", 0.1667, 0.6667, 0.234], ["N", 0.3333, 1.0, 0.234], ["N", 0.1667, 0.1667, 0.234], ["N", 0.3333, 0.5, 0.234], ["N", 0.5, 0.8333, 0.234], ["N", 0.5, 0.3333, 0.234], ["N", 0.6667, 0.6667, 0.234], ["N", 0.8333, 1.0, 0.234], ["N", 0.6667, 0.1667, 0.234], ["N", 0.8333, 0.5, 0.234], ["N", 0.0, 0.8333, 0.234], ["N", 1.0, 0.3333, 0.234], ["H", 0.3333, 1.0, 0.2557], ["H", 0.1667, 0.1667, 0.2557], ["H", 0.3333, 0.5, 0.2557], ["H", 0.5, 0.8333, 0.2557], ["H", 0.6667, 0.6667, 0.2557], ["H", 0.6667, 0.1667, 0.2557], ["H", 0.8333, 0.5, 0.2557], ["H", 0.0, 0.8333, 0.2557], ["H", 1.0, 0.3333, 0.2557], ["O", 0.067, 0.7029, 0.732], ["O", 0.6582, 0.7334, 0.8696], ["O", 0.3334, 0.0691, 0.9138], ["Ho", 0.5291, 0.0318, 0.7199], ["Nb", 0.3467, 0.8516, 0.6518], ["Nb", 0.9415, 0.761, 0.7101], ["O", 0.61, 0.6023, 0.9133], ["O", 0.7667, 0.939, 0.796], ["Nb", 0.125, 0.8225, 0.8661], ["Nb", 0.3591, 0.2045, 0.8819], ["Nb", 0.6419, 0.6394, 0.6594], ["O", 0.172, 0.6718, 0.7879], ["O", 0.5134, 0.0129, 0.9607], ["O", 0.1533, 0.4845, 0.8252], ["O", 0.5063, 0.0076, 0.6337], ["O", 0.2781, 0.8491, 0.8446], ["O", 0.026, 0.5152, 0.9591], ["O", 0.5107, 0.5229, 0.6335], ["O", 0.7407, 0.5321, 0.8564], ["Nb", 0.5039, 0.3436, 0.7054], ["Nb", 0.9633, 0.4092, 0.8256], ["O", 0.4394, 0.791, 0.8035], ["O", 0.6953, 0.0096, 0.8565], ["Ho", 0.4223, 0.5982, 0.8916], ["Ho", 0.6157, 0.8181, 0.8313], ["Nb", 0.8534, 0.5019, 0.6567], ["O", 0.9895, 0.5149, 0.6326], ["O", 0.3211, 0.6882, 0.9623], ["O", 0.8457, 0.4685, 0.8077], ["O", 0.8299, 0.1681, 0.9614], ["O", 0.6578, 0.8642, 0.9618], ["O", 0.3382, 0.3566, 0.8834], ["Nb", 0.8619, 0.1242, 0.8745], ["Nb", 0.8652, 0.6401, 0.822], ["Nb", 0.0687, 0.1182, 0.7276], ["O", 0.3054, 0.1541, 0.6327], ["O", 0.019, 0.0389, 0.6356], ["O", 0.1884, 0.3353, 0.6343], ["Nb", 0.1942, 0.1981, 0.6547], ["Ho", 0.1145, 0.9327, 0.9306], ["O", 0.6257, 0.1329, 0.9143], ["O", 0.3468, 0.1401, 0.9639], ["O", 0.1554, 0.8132, 0.9599], ["O", 0.347, 0.7, 0.635], ["O", 0.7988, 0.6238, 0.6342], ["O", 0.7165, 0.6876, 0.8127], ["O", 0.0124, 0.256, 0.9064], ["O", 0.4983, 0.2328, 0.8585], ["O", 0.907, 0.253, 0.8023], ["Nb", 0.2815, 0.6979, 0.8237], ["O", 0.5279, 0.3146, 0.9123], ["O", 0.8182, 0.7069, 0.7405], ["O", 0.8223, 0.7933, 0.6832], ["O", 0.6961, 0.0989, 0.7553], ["O", 0.9105, 0.9762, 0.755], ["O", 0.7883, 0.5242, 0.909], ["Nb", 0.8449, 0.1123, 0.7717], ["O", 0.8158, 0.3432, 0.6791], ["O", 0.6016, 0.6947, 0.7641], ["O", 0.873, 0.3124, 0.8605], ["O", 0.9773, 0.0945, 0.856], ["O", 0.9616, 0.6456, 0.6819], ["O", 0.7988, 0.6357, 0.9624], ["O", 0.1436, 0.7687, 0.9032], ["Nb", 0.1753, 0.6497, 0.938], ["O", 0.1915, 0.8458, 0.6352], ["O", 0.0716, 0.9441, 0.7147], ["O", 0.5233, 0.161, 0.6802], ["Nb", 0.9821, 0.1795, 0.9414], ["O", 0.0451, 0.1414, 0.687], ["O", 0.0124, 0.0259, 0.9574], ["O", 0.3576, 0.86, 0.6899], ["O", 0.6924, 0.8131, 0.6358], ["O", 0.6961, 0.0554, 0.6853], ["Nb", 0.4929, 0.1576, 0.9391], ["O", 0.1906, 0.017, 0.8712], ["O", 0.2362, 0.2089, 0.7399], ["O", 0.8011, 0.1338, 0.6344], ["O", 0.9859, 0.2213, 0.7449], ["O", 0.5027, 0.817, 0.9111], ["O", 0.3109, 0.621, 0.7364], ["O", 0.5006, 0.4797, 0.7269], ["Nb", 0.7774, 0.6797, 0.8857], ["O", 0.1324, 0.3129, 0.9619], ["O", 0.5751, 0.849, 0.7241], ["O", 0.6394, 0.3264, 0.9609], ["Ho", 0.6995, 0.3424, 0.8807], ["O", 0.9433, 0.7596, 0.7909], ["O", 0.8054, 0.018, 0.9129], ["Nb", 0.4965, 0.6655, 0.7286], ["Nb", 0.6291, 0.9576, 0.9318], ["O", 0.5018, 0.4822, 0.9626], ["O", 0.3936, 0.6673, 0.8511], ["Nb", 0.7895, 0.7901, 0.7752], ["O", 0.3519, 0.9077, 0.7493], ["O", 0.529, 0.6502, 0.687], ["O", 0.94, 0.7849, 0.8532], ["O", 0.6598, 0.4846, 0.6801], ["O", 0.6946, 0.3306, 0.6326], ["O", 0.5328, 0.2389, 0.7304], ["O", 0.9231, 0.8199, 0.9062], ["Ho", 0.8374, 0.9926, 0.6638], ["Nb", 0.6535, 0.5033, 0.9409], ["O", 0.332, 0.2729, 0.684], ["Nb", 0.6749, 0.1781, 0.6606], ["Nb", 0.2237, 0.7269, 0.7501], ["O", 0.0339, 0.6296, 0.8421], ["O", 0.2244, 0.5692, 0.9104]]}, "definitions": "The barrier for holes is the channel's valence edge less the insulator's, and that for electrons is the insulator's conduction edge less the channel's. By our own rule, the glass's valence edge passes over one filled level for every 20 anions, which in oxides usually puts it 0.2 to 0.7 eV under the highest, and with nitrogen can put it further. Its conduction edge passes over up to as many empty levels that are spread over fewer than ten atoms.", "run_times": ["r²SCAN and HSE06 on the channel's crystal in our DFT code (4 atoms): 11 s on 16 vCPUs (Intel Xeon).", "melt, quench and vibrations of the glass with PET-MAD, 6 runs (99 atoms): 928 to 1,948 s each on 4 vCPUs (AMD EPYC, Intel Xeon).", "r²SCAN relaxation of the glass in our DFT code, 6 runs (99 atoms): 305 to 1,123 s each on 16 vCPUs (Intel Xeon).", "levels of the glass in our DFT code, once with HSE06 and twice with dielectric-dependent PBE0, 6 runs (99 atoms): 369 to 822 s each on 16 vCPUs (Intel Xeon).", "melt and quench of the insulator on the channel with PET-MAD, 10 runs (276 atoms): 977 to 2,527 s each on 16 vCPUs (AMD EPYC).", "r²SCAN relaxation of the stack in our DFT code, 10 runs (366 atoms): 427 to 1,225 s each on 16 vCPUs (AMD EPYC, Intel Xeon)."]}